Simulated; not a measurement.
{"series": "desorption of a group V dimer, as the crystal changes (reaction: 2 P (top layer) → P₂(g) + a dimer vacancy; face: (001)-2×1; cover of the other sites: none; at the two atoms of one dimer (bare P and bare P))", "what_changes": "the crystal", "about": "These values are gathered from the members' own records, and the series may have further members that aren't given here. A pair of members is compared in the methods that have both. The methods disagree on it if two put it in opposite orders, each by more than any stated margin, and it's otherwise too close to tell if one is within that margin. Signs are counted likewise. A percentage is null where the mean size is within the margin. Agreement between methods doesn't show that they're right.", "quantities": [{"quantity": "the largest rise on the whole way from the reactants to the products, any desorption included, in eV", "methods_and_checks": ["Plane-wave PAW DFT on slabs in the DFT code, with no zero-point terms. A learned potential proposed the structures, r²SCAN+rVV10 converged them, and any other method is a single point on those. This sort of step hasn't been checked against measurements. Where 17 of our saddles' energies from the gas were set against experiments, mostly for small molecules on silicon and metals, r²SCAN+rVV10 was off by 0.38 eV on average (70% of their mean size), and too low in 16. On the same structures the error was 0.30 eV (55%) in rev-vdW-DF2, 0.28 eV (51%) in RPBE. RPBE has no dispersion term, so can put a state that dispersion binds, as it does a large adsorbed molecule, far too high. The methods' agreement is therefore also counted without it."], "members": [{"member": "Ge", "note": "No saddle was found. The program warned of one of its states in HSE06-D3(BJ).", "r²SCAN+rVV10": 4.29, "HSE06-D3(BJ)": 4.64, "rev-vdW-DF2": 3.42, "RPBE": 2.71}, {"member": "Si", "note": "Its own record lists a doubt.", "r²SCAN+rVV10": 5.05, "HSE06-D3(BJ)": 5.54, "rev-vdW-DF2": 4.63, "RPBE": 4.2}], "agreement": {"margin": 0.03, "all methods but RPBE": {"on_each_member's_sign": {"agree": 2, "disagree": 0}, "on_each_pair's_order": {"agree": 1, "disagree": 0}}, "all methods": {"on_each_member's_sign": {"agree": 2, "disagree": 0}, "on_each_pair's_order": {"agree": 1, "disagree": 0}}, "HSE06-D3(BJ) against r²SCAN+rVV10": {"on_each_member's_sign": {"agree": 2, "disagree": 0}, "on_each_pair's_order": {"agree": 1, "disagree": 0}, "mean_difference": 0.42, "mean_absolute_difference_as_percent_of_the_mean_size": 9.0, "mean_absolute_difference_in_changes_between_members_as_percent_of_their_mean_size": 18.4}, "rev-vdW-DF2 against r²SCAN+rVV10": {"on_each_member's_sign": {"agree": 2, "disagree": 0}, "on_each_pair's_order": {"agree": 1, "disagree": 0}, "mean_difference": -0.645, "mean_absolute_difference_as_percent_of_the_mean_size": 13.8, "mean_absolute_difference_in_changes_between_members_as_percent_of_their_mean_size": 59.2}, "RPBE against r²SCAN+rVV10": {"on_each_member's_sign": {"agree": 2, "disagree": 0}, "on_each_pair's_order": {"agree": 1, "disagree": 0}, "mean_difference": -1.21, "mean_absolute_difference_as_percent_of_the_mean_size": 26.0, "mean_absolute_difference_in_changes_between_members_as_percent_of_their_mean_size": 96.1}}}, {"quantity": "the reaction energy, in eV", "methods_and_checks": ["Plane-wave PAW DFT on slabs in the DFT code, with no zero-point terms. A learned potential proposed the structures, r²SCAN+rVV10 converged them, and any other method is a single point on those. This sort of step hasn't been checked against measurements. Where 17 of our saddles' energies from the gas were set against experiments, mostly for small molecules on silicon and metals, r²SCAN+rVV10 was off by 0.38 eV on average (70% of their mean size), and too low in 16. On the same structures the error was 0.30 eV (55%) in rev-vdW-DF2, 0.28 eV (51%) in RPBE. RPBE has no dispersion term, so can put a state that dispersion binds, as it does a large adsorbed molecule, far too high. The methods' agreement is therefore also counted without it."], "members": [{"member": "Ge", "note": "The program warned of one of its states in HSE06-D3(BJ).", "r²SCAN+rVV10": 4.29, "HSE06-D3(BJ)": 4.64, "rev-vdW-DF2": 3.42, "RPBE": 2.71}, {"member": "Si", "note": "Its own record lists a doubt.", "r²SCAN+rVV10": 5.05, "HSE06-D3(BJ)": 5.54, "rev-vdW-DF2": 4.63, "RPBE": 3.99}], "agreement": {"margin": 0.03, "all methods but RPBE": {"on_each_member's_sign": {"agree": 2, "disagree": 0}, "on_each_pair's_order": {"agree": 1, "disagree": 0}}, "all methods": {"on_each_member's_sign": {"agree": 2, "disagree": 0}, "on_each_pair's_order": {"agree": 1, "disagree": 0}}, "HSE06-D3(BJ) against r²SCAN+rVV10": {"on_each_member's_sign": {"agree": 2, "disagree": 0}, "on_each_pair's_order": {"agree": 1, "disagree": 0}, "mean_difference": 0.42, "mean_absolute_difference_as_percent_of_the_mean_size": 9.0, "mean_absolute_difference_in_changes_between_members_as_percent_of_their_mean_size": 18.4}, "rev-vdW-DF2 against r²SCAN+rVV10": {"on_each_member's_sign": {"agree": 2, "disagree": 0}, "on_each_pair's_order": {"agree": 1, "disagree": 0}, "mean_difference": -0.645, "mean_absolute_difference_as_percent_of_the_mean_size": 13.8, "mean_absolute_difference_in_changes_between_members_as_percent_of_their_mean_size": 59.2}, "RPBE against r²SCAN+rVV10": {"on_each_member's_sign": {"agree": 2, "disagree": 0}, "on_each_pair's_order": {"agree": 1, "disagree": 0}, "mean_difference": -1.32, "mean_absolute_difference_as_percent_of_the_mean_size": 28.3, "mean_absolute_difference_in_changes_between_members_as_percent_of_their_mean_size": 68.4}}}]}